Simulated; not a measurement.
{"formula": "Cr2B3", "space_group": "Cmcm", "property": "vacancy", "of": {"defect": "B vacancy", "charge": 0}, "method": {"name": "r²SCAN supercell, relaxed in a fixed cell", "program": "dft", "known_error": "In 25 pure metals the vacancy's energy was 0.3 eV from the measured one on average and up to 1.1 eV off; no alloy or metallic compound was checked, and of magnetic compounds only two oxides, whose O vacancies were 0.3 and 0.9 eV too high."}, "notes": ["An element's sites are numbered in the order in which the structure lists them.", "The remaining notes are on the crystal's structure and ground state.", "r²SCAN puts the magnetic metals Cr, Fe and Co too low in energy beside many of their compounds, so one that has been made can seem unstable, most of all where that element is among its competing phases.", "r²SCAN can give a metal moments that are too large, or that the real one lacks, and can choose the wrong order."], "caution": "The crystal's structure or ground state is in some doubt; see the notes after the results.", "values": {"formation_energy_with_its_atom_put_in_its_element_eV": null, "element_as": null, "change_of_net_moment_muB": null}, "structure": {"cell": {"a": 3.012, "b": 18.014, "c": 2.935}, "sites": [["Cr", "4c", 0, 0.0731, 0.25], ["Cr", "4c", 0, 0.7964, 0.25], ["B", "4c", 0, 0.3813, 0.25], ["B", "4c", 0, 0.4762, 0.25], ["B", "4c", 0, 0.6722, 0.25]], "relaxed_in": "r²SCAN", "starting_structure": "a measured one from the Crystallography Open Database"}, "ground_state": {"method": "r²SCAN", "program": "dft", "energy_above_hull_meV_per_atom": 12, "magnetic_order": "antiferromagnetic"}, "notes_on_the_results": {"notes": ["Its energy isn't settled. It changes the moments of atoms over 5.1 Å away by up to 0.6 μB, so the supercell has left the crystal's magnetic state. In a supercell of 80 atoms that repeats every 8.4 Å, the calculation gave 1.19 eV for the vacancy on B2, against α-rhombohedral B (space group R-3m). The vacancy is set against the supercell relaxed without it, which lies 0.03 eV under the undistorted crystal. The cell's net moment changed by 0.12 μB. A lone vacancy's energy in this crystal may be very different, so nothing here counts as a value. A learned potential (PET-OMat) gave DFT its first guess.", "The remaining notes are on the crystal's structure and ground state.", "In its magnetic order, a distortion strains the crystal by up to 0.2% and shifts atoms by up to 0.01 Å, which is averaged out in the structure that is given."]}, "run_times": {"this_property": ["The learned potential PET-OMat, relaxations of a supercell with a vacancy (79 atoms, 3 defect positions): 33 s on 16 vCPUs (AMD EPYC).", "r²SCAN relaxation in a fixed cell, 4 runs (36 k-points, spin-polarised): from 4.8 min (79 atoms, 5 steps) to 9.4 min (79 atoms, 9 steps) on 16 vCPUs (AMD EPYC), summing to 32 min.", "r²SCAN single point, 5 runs (spin-polarised): from 11 s (20 atoms, 144 k-points) to 3.8 min (79 atoms, 36 k-points) on 16 vCPUs (AMD EPYC), summing to 12 min.", "r²SCAN single point, 2 runs (245 k-points, spin-polarised): 9.7 min (80 atoms) and 10 min (79 atoms) on 32 vCPUs (AMD EPYC).", "Together these used 22 vCPU-hours.", "Its runs, timed or not, include those on the perfect crystal, but not any shared ones behind its element's energy."]}}